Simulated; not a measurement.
{"formula": "SrCoO3", "space_group": "R-3m", "property": "Raman spectrum", "method": {"name": "harmonic modes at Γ, from force constants by displacements in r²SCAN+U", "program": "The DFT code, with our own scripts for the modes and their symmetries", "known_error": "In our tests on 8 metals, half of 23 measured Raman lines were met within 2.1%, but three were 13 to 15% off."}, "notes": ["Scattering by magnons is left out.", "The k-points can move a metal's low modes far: in our tests a denser mesh raised one by half in one metal, and made a large imaginary one real in another.", "The remaining notes are on the crystal's structure and ground state.", "A real form can lie above another if it is made at high pressure or temperature. DFT can also misrank two forms, as r²SCAN puts rutile above anatase, and hcp Co above bcc.", "r²SCAN+U can choose the wrong magnetic order, or give one to a crystal that really has none.", "With a U, an order of the d orbitals can distort a crystal far more than it really does."], "caution": "Some of these results are doubtful; see the notes after them.", "structure": {"cell": {"a": 5.436, "c": 6.576}, "sites": [["Sr", "3a", 0, 0, 0], ["Co", "3b", 0, 0, 0.5], ["O", "9e", 0.5, 0, 0]], "relaxed_in": "r²SCAN+U (U = 2.3 eV on Co)", "starting_structure": "a measured one from the Crystallography Open Database"}, "values": {"lines_allowed_by_symmetry": 0, "strongest_line_cm-1": null, "strongest_line_percent_of_area": null, "strongest_line_efficiency_1e-9_per_cm_per_sr": 0, "total_efficiency_1e-9_per_cm_per_sr": 0, "lines": [], "optical_modes_by_where_symmetry_allows_them": {"infrared": "3A2u + 4Eu", "neither Raman nor infrared": "A1u"}}, "ground_state": {"method": "r²SCAN+U", "program": "dft", "energy_above_hull_meV_per_atom": 86, "magnetic_order": "ferromagnetic", "kind_of_order_is_decided_in_this_method": false}, "notes_on_the_results": {"notes": ["There is no first-order Raman line. Weaker scattering by pairs of phonons isn't calculated.", "Its harmonic spectrum, by frozen waves, isn't settled, since shifts of the atoms by about 0.003 Å changed the energy or the moments by more than harmonic forces allow. So its stability isn't known, and the same may have spoilt the numbers here.", "The remaining notes are on the crystal's structure and ground state.", "The crystal's structure is within 0.1 Å of space group Pm-3m.", "The crystal's relaxation began in space group Pm-3m with 5 atoms in the primitive cell, and didn't keep that symmetry.", "Another structure of this formula, one built by analogy with a form of BaSr₃Co₄O₁₂, in space group Pnma, lies 83 meV per atom below the crystal.", "The magnetic order is undecided, since the lowest states are too close to rank with confidence.", "The Co ions lie on a symmetry axis and, by a rough count from the net moment, may have their d level partly filled, and no run started from a Jahn–Teller distortion that alternates from ion to ion. So r²SCAN+U could have missed a gap that needs such a distortion, or an order of the orbitals or charges.", "The crystal comes out as a metal with its U, which suits insulators: a U favours moments, and an order of charges or orbitals that would open a gap can be missed."]}, "run_times": {"this_property": ["r²SCAN+U finite-difference Γ-point phonons with their ground state (5 atoms, 1,458 k-points, spin-polarised): 1.8 min on 16 vCPUs (AMD EPYC)."]}}